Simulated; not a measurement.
{"series": "Al(CH3)2Cl2*, on the clean faces of conductors", "what_changes": "the face", "about": "These values are gathered from the members' own records, and the series may have further members that aren't given here. A pair of members is compared in the methods that have both. The methods disagree on it if two put it in opposite orders, each by more than any stated margin, and it's otherwise too close to tell if one is within that margin. Signs are counted likewise. A percentage is null where the mean size is within the margin. Agreement between methods doesn't show that they're right.", "quantities": [{"quantity": "the energy of Al(solid) + 2 CH4(g) + 2 HCl(g) → Al(CH3)2Cl2* + 2 H2(g), in eV", "methods_and_checks": ["Plane-wave PAW DFT. rev-vdW-DF2 made the structures and vibrations, from starts that learned potentials proposed, and r²SCAN+rVV10, optB88-vdW and RPBE are single points on those structures. optB88-vdW is close kin to rev-vdW-DF2, so their agreement shows little, and RPBE has no dispersion, so it binds large fragments too weakly. A star marks what is adsorbed. Each fragment is alone in its cell on a clean face, where a film that grows is crowded and rough. Energies are electronic, with no zero-point energy unless they say so. Against 9 binding energies of H, O and small molecules on Ru, Rh and Ir, derived from measurements, the mean absolute error was 0.33 eV (29% of the mean size) in rev-vdW-DF2, 0.49 (43%) in r²SCAN+rVV10, 0.33 (29%) in optB88-vdW and 0.29 (25%) in RPBE. In rev-vdW-DF2, all of them were too strong. RPBE's error is mostly that of NH₃ and two alkanes, which it binds too weakly or not at all. In rev-vdW-DF2, 7 differences between them of over 0.2 eV (0.61 on average) were 25% off, and 100% had the right sign. So rev-vdW-DF2 missed our pass mark (0.2 eV and 25%, with differences under 50% off and 85% right in sign). Trends between faces are barely tested. No measured case had a halogen, a precursor or a large ligand, or was on Mo or a compound. In all 26 whole reactions that were checked against tabulated enthalpies (of metal halides, carbonyls and RuO₄), all four methods put the way from the gaseous precursor to the film too far uphill, by a mean 1.6 to 1.9 eV a molecule (47% to 57% of the mean size). Their spread doesn't show this error, and how it's shared among the steps is unknown."], "members": [{"member": "Al₃Sc(111)", "note": "In DFT 1 of its 5 starts didn't stay whole, and the lowest of those became Al(CH3)2Cl* + Cl*, so this minimum may be a high and short-lived one, whose energy is no guide to how strongly the face binds it.", "rev-vdW-DF2": -2.65, "r²SCAN+rVV10": -2.66, "optB88-vdW": -3.06, "RPBE": -1.4}, {"member": "Al₃Ta(110)", "rev-vdW-DF2": -2.77, "r²SCAN+rVV10": -2.79, "optB88-vdW": -3.17, "RPBE": -1.71}, {"member": "Al₃Ti(110)", "rev-vdW-DF2": -2.46, "r²SCAN+rVV10": -2.46, "optB88-vdW": -2.85, "RPBE": -1.44}, {"member": "CoAl(110)", "note": "It is 0.56 eV higher in rev-vdW-DF2 in the lowest pose found with no bond past the usual limit. It has a pose 0.15 eV lower in rev-vdW-DF2 that counts as broken, though its Al–C distance is only 2.85 Å, so its energy depends on where a bond is taken to end. In DFT 2 of its 8 starts didn't stay whole, and the lowest of those became AlCl2* + 2 CH3*, so this minimum may be a high and short-lived one, whose energy is no guide to how strongly the face binds it.", "rev-vdW-DF2": -3.08, "r²SCAN+rVV10": -3.4, "optB88-vdW": -3.24, "RPBE": -1.31}, {"member": "D0₂₃-ZrAl₃(110)", "rev-vdW-DF2": -2.75, "r²SCAN+rVV10": -2.82, "optB88-vdW": -3.14, "RPBE": -1.72}, {"member": "IrAl(110)", "note": "In DFT 1 of its 5 starts didn't stay whole, and the lowest of those became Al(CH3)Cl2* + CH3*, so this minimum may be a high and short-lived one, whose energy is no guide to how strongly the face binds it.", "rev-vdW-DF2": -2.24, "r²SCAN+rVV10": -2.58, "optB88-vdW": -2.39, "RPBE": -0.53}, {"member": "NiAl(100)", "note": "In DFT 2 of its 5 starts didn't stay whole, and the lowest of those became Al(CH3)2Cl* + Cl*, so this minimum may be a high and short-lived one, whose energy is no guide to how strongly the face binds it.", "rev-vdW-DF2": -3.35, "r²SCAN+rVV10": -3.55, "optB88-vdW": -3.74, "RPBE": -2.19}, {"member": "NiAl(110)", "rev-vdW-DF2": -2.0, "r²SCAN+rVV10": -2.03, "optB88-vdW": -2.42, "RPBE": -0.83}, {"member": "Ni₂Al₃(10-11)", "rev-vdW-DF2": -3.31, "r²SCAN+rVV10": -3.47, "optB88-vdW": -3.71, "RPBE": -2.22}, {"member": "RhAl(110)", "rev-vdW-DF2": -2.31, "r²SCAN+rVV10": -2.53, "optB88-vdW": -2.65, "RPBE": -0.92}, {"member": "RuAl(100)", "rev-vdW-DF2": -3.44, "r²SCAN+rVV10": -3.64, "optB88-vdW": -3.71, "RPBE": -1.95}, {"member": "RuAl(110)", "note": "It is 0.29 eV higher in rev-vdW-DF2 in the lowest pose found with no bond past the usual limit. In DFT 1 of its 6 starts didn't stay whole, and the lowest of those became Al(CH3)2Cl* + Cl*, so this minimum may be a high and short-lived one, whose energy is no guide to how strongly the face binds it.", "rev-vdW-DF2": -2.91, "r²SCAN+rVV10": -3.15, "optB88-vdW": -3.05, "RPBE": -1.12}, {"member": "γ-TiAl(110)", "note": "In DFT 1 of its 5 starts didn't stay whole, and the lowest of those became Al(CH3)2Cl* + Cl*, so this minimum may be a high and short-lived one, whose energy is no guide to how strongly the face binds it.", "rev-vdW-DF2": -2.47, "r²SCAN+rVV10": -2.5, "optB88-vdW": -2.88, "RPBE": -1.49}, {"member": "η₂-CuAl(001)", "note": "In DFT 1 of its 5 starts didn't stay whole, and the lowest of those became Al(CH3)2Cl* + Cl*, so this minimum may be a high and short-lived one, whose energy is no guide to how strongly the face binds it.", "rev-vdW-DF2": -3.05, "r²SCAN+rVV10": -3.16, "optB88-vdW": -3.49, "RPBE": -1.9}, {"member": "θ-CuAl₂(001)", "note": "In DFT 1 of its 5 starts didn't stay whole, and the lowest of those became Al(CH3)2Cl* + Cl*, so this minimum may be a high and short-lived one, whose energy is no guide to how strongly the face binds it.", "rev-vdW-DF2": -2.82, "r²SCAN+rVV10": -2.91, "optB88-vdW": -3.19, "RPBE": -1.55}, {"member": "θ-CuAl₂(101)", "rev-vdW-DF2": -2.29, "r²SCAN+rVV10": -2.45, "optB88-vdW": -2.67, "RPBE": -1.17}], "agreement": {"margin": 0.05, "all methods but RPBE": {"on_each_member's_sign": {"agree": 16, "disagree": 0}, "on_each_pair's_order": {"agree": 96, "disagree": 8, "too_close_to_tell": 16}}, "all methods": {"on_each_member's_sign": {"agree": 16, "disagree": 0}, "on_each_pair's_order": {"agree": 85, "disagree": 24, "too_close_to_tell": 11}}, "r²SCAN+rVV10 against rev-vdW-DF2": {"on_each_member's_sign": {"agree": 16, "disagree": 0}, "on_each_pair's_order": {"agree": 105, "disagree": 3, "too_close_to_tell": 12}, "mean_difference": -0.137, "mean_absolute_difference_as_percent_of_the_mean_size": 5.0, "mean_absolute_difference_in_changes_between_members_as_percent_of_their_mean_size": 25.2}, "optB88-vdW against rev-vdW-DF2": {"on_each_member's_sign": {"agree": 16, "disagree": 0}, "on_each_pair's_order": {"agree": 104, "disagree": 3, "too_close_to_tell": 13}, "mean_difference": -0.341, "mean_absolute_difference_as_percent_of_the_mean_size": 12.4, "mean_absolute_difference_in_changes_between_members_as_percent_of_their_mean_size": 20.7}, "RPBE against rev-vdW-DF2": {"on_each_member's_sign": {"agree": 16, "disagree": 0}, "on_each_pair's_order": {"agree": 93, "disagree": 17, "too_close_to_tell": 10}, "mean_difference": 1.28, "mean_absolute_difference_as_percent_of_the_mean_size": 46.6, "mean_absolute_difference_in_changes_between_members_as_percent_of_their_mean_size": 59.6}}}]}